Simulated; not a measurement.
{"formula": "La2Si2O7", "space_group": "C2/m", "property": "point defect", "of": {"defect": "interstitial O"}, "method": {"name": "DD-RSH-CAM supercell at one k-point, with the atoms held where r²SCAN left them after a search in PBEsol, and corrected for its size", "program": "VASP 6.6.1, with our DFT code for the band gap and the permittivities, and pydefect 0.10.1 for the correction"}, "notes": ["Charges from +2 to −2 were calculated, in a supercell of 66 atoms whose images lie 9.5 Å apart. There, at one mean-value k-point, away from Γ, VASP relaxed 16 defect structures with PBEsol, and then, with r²SCAN, the best at each charge that the defect held. A relaxation stops, often at its first step in the second functional, once it is predicted to gain under 4 meV more in the first or 8 meV in the second, and that gain is counted. One that runs out of steps may have up to 50 meV left. The size correction (after Kumagai and Oba) uses a static permittivity of 9.8 to 11.5 by axis.", "Each charge's spin was chosen at a k-point that splits degenerate levels, and in PBEsol unless another came close there, so a higher one may be the true one. Only its likeliest places were calculated, so a lower one may have been missed. Only the nearest neighbours are listed, so longer bonds may be left out.", "The remaining notes are on the crystal's structure and ground state.", "The gap in r²SCAN is typically 20 to 30% too narrow, by our tests."], "caution": "Some of these results are doubtful; see the notes after them.", "values": {"host_band_gap_eV": 8.13, "stable_charges": [2, 1, 0, -1, -2], "transition_levels": [{"charges": "+2/+1", "above_valence_band_eV": 1.57, "below_conduction_band_eV": 6.56}, {"charges": "+1/0", "above_valence_band_eV": 1.94, "below_conduction_band_eV": 6.19}, {"charges": "0/-1", "above_valence_band_eV": 4.23, "below_conduction_band_eV": 3.9}, {"charges": "-1/-2", "above_valence_band_eV": 4.67, "below_conduction_band_eV": 3.46}]}, "structure": {"cell": {"a": 7.269, "b": 9.497, "c": 4.771, "beta": 100.81}, "sites": [["La", "4g", 0, 0.3029, 0], ["Si", "4i", 0.2116, 0, 0.4194], ["O", "2c", 0, 0, 0.5], ["O", "4i", 0.3647, 0, 0.7146], ["O", "8j", 0.2344, 0.1415, 0.2347]], "relaxed_in": "r²SCAN", "starting_structure": "a calculated one from the Alexandria database"}, "ground_state": {"method": "r²SCAN", "program": "our DFT code", "energy_above_hull_meV_per_atom": 62, "magnetic_order": "none"}, "notes_on_the_results": {"notes": ["VASP then ran DD-RSH-CAM on five of the defect's structures and on the perfect cell, with the atoms held. Those are the states that were stable in r²SCAN or might become so, and the hybrid hasn't tested any other charge. The valence-band top is the perfect cell's highest level, moved by r²SCAN's step from its k-point to the true top, and the gap of 8.1 eV is DD-RSH-CAM's by our DFT code. DD-RSH-CAM's share of exact exchange falls from 100% at short range to 32% at long range, which is the inverse of the crystal's electronic permittivity, and is half way between at 0.3 Å.", "As the Fermi level rises through the gap, the defect's charge goes from +2 to +1, then 0, then −1, then −2. (+2/+1) lies 1.57 eV above the valence-band top and 6.56 eV below the conduction-band bottom. (+1/0) lies 1.94 eV above the valence-band top and 6.19 eV below the conduction-band bottom. (0/−1) lies 4.23 eV above the valence-band top and 3.90 eV below the conduction-band bottom. (−1/−2) lies 4.67 eV above the valence-band top and 3.46 eV below the conduction-band bottom.", "Counting from the valence-band top, the study from r²SCAN's energies, in HSE06's gap of 6.2 eV, has (+2/+1) at 0.04 eV; (+1/0) at 0.89 eV; (0/−1) at 2.79 eV; (−1/−2) at 2.96 eV. That puts (+2/+1) 6.18 eV, (+1/0) 5.33 eV, (0/−1) 3.43 eV and (−1/−2) 3.26 eV below HSE06's conduction-band bottom.", "At a charge of −2, it has 2 La at 2.15 Å. At a charge of −1, with one unpaired electron and 78% of the atoms' spin on one O, it has 2 O at 2.18 to 2.59 Å and 2 La at 2.34 to 2.62 Å. At a charge of 0, it has 1 O at 1.50 Å. At a charge of +1, with one unpaired electron and 85% of the atoms' spin on two O, it has 1 O at 1.44 Å. At a charge of +2, it has 2 O at 1.48 to 1.52 Å.", "At a charge of +2, DD-RSH-CAM leaves a force of 2.5 eV/Å, net of any in the perfect cell, on an atom, so that state might gain up to some tenths of an eV by relaxing.", "Much of the conduction-band bottom lies on La, whose 4f levels r²SCAN misplaces, so the defect's levels are less sure than usual.", "In the study in r²SCAN, the last hole at a charge of +2 and +1 is bound hardly more deeply, if at all, than one that traps itself in the perfect crystal, which gains 0.86 eV with its self-interaction avoided. So it may belong or pass to the host, and those charges may not be stable. In our tests on nine oxides of Zn, Cd or main-group metals, DD-RSH-CAM's gap was always wider than the measured one, by 0.7 eV on average. So this gap may be too wide, and levels may lie nearer one edge or both than is given.", "The remaining notes are on the crystal's structure and ground state.", "The crystal lies 62 meV per atom above another structure of this formula, in space group P4_1."], "on_the_method": {"known_error": "This sort of defect wasn't checked systematically, but donors' levels deeper than 0.1 eV were 0.4 eV from measured ones on average, and anion vacancies' 0.2 eV."}}, "run_times": {"this_property": ["Our DFT code, r²SCAN DFPT permittivity and Born charges with their ground state (11 atoms, 75 k-points, further k-points of its own for the field's response): 11 s on 16 vCPUs (AMD EPYC).", "Our DFT code, RPA@r²SCAN dielectric matrix at one q-point with its ground state (11 atoms, 3 k-points, 675 empty bands, 150 eV screening cutoff): 8 s on 16 vCPUs (Intel Xeon).", "Our DFT code, DD-RSH-CAM single point (11 atoms, 36 k-points): 27 s on 16 vCPUs (Intel Xeon).", "Our DFT code, DD-RSH-CAM's screened stand-in single point with band energies (11 atoms, 36 k-points, bands at 3 k-points): 61 s on 16 vCPUs (Intel Xeon).", "Our DFT code, r²SCAN single point (11 atoms, 75 k-points): 8 s on 4 vCPUs (AMD EPYC).", "Our DFT code, HSE06 single point with band energies (11 atoms, 36 k-points, bands at 3 k-points): 42 s on 16 vCPUs (AMD EPYC).", "Our DFT code, r²SCAN single point with band energies (11 atoms, 135 k-points, bands at 4 k-points): 10 s on 4 vCPUs (AMD EPYC).", "Our DFT code, r²SCAN DFPT Γ-point phonons, permittivity and Born charges with their ground state (11 atoms, 75 k-points, further k-points of its own for the field's response): 17 s on 16 vCPUs (AMD EPYC).", "pydefect, finite-size charge corrections, 19 runs: 2 to 4 s each on 4 vCPUs (Intel Xeon), summing to 42 s.", "Its runs, timed or not, include those on the perfect crystal, and the semilocal search for the defect's structures."]}}